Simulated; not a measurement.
{"formula": "NbRhSi", "space_group": "Pnma", "property": "relaxed structure and formation energy", "method": {"name": "r²SCAN", "program": "dft", "known_error": "On alloys and other crystals with few anions or none in our tests, it missed measured formation enthalpies by 0.05 eV per atom and volumes by 1.5% on average."}, "notes": ["A learned potential took the relaxation's first steps, and DFT finished it. No distortion of lower symmetry was looked for, except any that an order of spins or orbitals brings, so the crystal may be unstable against one.", "The hull is built from a list of measured and predicted phases of these elements, in the same method. Most of those were relaxed by a learned potential and then loosely by DFT, which in a few left the potential's cell as it was.", "In our tests the cohesive energies of 22 transition metals missed by 0.4 eV per atom on average, and a compound carries its elements' errors in proportion.", "The states at the Fermi level are averaged over about 0.1 eV.", "The formation energy is relative to bcc Nb, fcc Rh and diamond Si.", "Our list of phases has no other structure of this formula, so none was compared."], "values": {"formation_energy_eV_per_atom": -0.934, "energy_above_hull_meV_per_atom": 0, "cohesive_energy_eV_per_atom": 6.45, "band_gap_eV": 0.0, "states_at_fermi_level_per_eV_per_atom": 0.19, "unenhanced_sommerfeld_coefficient_mJ_per_K2_per_mol_of_atoms": 0.45, "density_g_per_cm3": 8.47, "volume_Å3_per_atom": 14.63, "magnetic_order": "none", "dimensions_of_bonding": 3, "is_polar": false, "nearest_neighbours_Å": {"Rh–Si": 2.38, "Nb–Si": 2.68}, "neighbours": {"Nb": "5 Si (3 at 2.68 and 2 at 2.73 Å), 6 Rh at 2.90 to 2.99 Å and 4 Nb (2 at 3.17 and 2 at 3.40 Å)", "Rh": "4 Si (2 at 2.38, 1 at 2.42 and 1 at 2.45 Å), 2 Rh at 2.79 Å and 6 Nb at 2.90 to 2.99 Å [distorted cuboctahedron]", "Si": "4 Rh (2 at 2.38, 1 at 2.42 and 1 at 2.45 Å) and 5 Nb (3 at 2.68 and 2 at 2.73 Å)"}, "shortest_distances_of_other_pairs_Å": {"Si–Si": 3.7}, "lowest_mixture_of_other_formulas": [{"formula": "NbRh4Si2", "space_group": "Pmn2_1", "share_of_atoms": 0.491, "formation_energy_eV_per_atom": -0.809, "structure_is_by_analogy": true}, {"formula": "Nb5Si3", "space_group": "I4/mcm", "share_of_atoms": 0.421, "formation_energy_eV_per_atom": -0.738, "structure_is_from": "the Materials Project"}, {"formula": "Rh3Si2", "space_group": "P-3m1", "share_of_atoms": 0.088, "formation_energy_eV_per_atom": -0.858, "structure_is_from": "the Materials Project"}], "energy_above_that_mixture_meV_per_atom": -150}, "measured": ["Measured at an unlisted temperature: a = 6.376 Å, b = 3.743 Å and c = 7.283 Å (Yashiro et al., Journal of Alloys and Compounds 309, 51, 2000; COD 1522283). The relaxed volume is 1.0% larger. In the measured cell, the relaxed fractional coordinates put every atom within 0.04 Å of its measured place.", "Measured: volume 14.48 Å³/atom (diffraction)."], "structure": {"cell": {"a": 6.413, "b": 3.747, "c": 7.306}, "sites": [["Nb", "4c", 0.025, 0.25, 0.1736], ["Rh", "4c", 0.1445, 0.25, 0.563], ["Si", "4c", 0.2693, 0.25, 0.876]], "relaxed_in": "r²SCAN", "before_relaxation": {"source": "a measured one from the Crystallography Open Database", "space_group": "Pnma", "cell": {"a": 6.376, "b": 3.743, "c": 7.283}, "sites": [["Nb", "4c", 0.0257, 0.25, 0.1735], ["Rh", "4c", 0.1456, 0.25, 0.5617], ["Si", "4c", 0.2693, 0.25, 0.8716]]}}, "notes_on_the_results": {"notes": ["The relaxed crystal is itself among the listed phases, one from the Materials Project, and the Materials Project or the COD lists a sample in its space group.", "No lower state came from starting with parallel spins.", "It has no gap, as the valence and conduction bands overlap, by at least 0.47 eV."]}, "run_times": {"relaxation_and_ground_state": ["r²SCAN single point, 5 runs (12 atoms): from 8 s (200 k-points, light settings) to 41 s (200 k-points, spin-polarised, light settings) on 4 vCPUs, summing to 1.9 min.", "r²SCAN relaxation (12 atoms, 224 k-points, 6 steps): 15 s on 16 vCPUs (AMD EPYC).", "r²SCAN single point with band energies, 2 runs (12 atoms, 270 k-points): 18 s (bands at 232 k-points) and 18 s (bands at 692 k-points) on 16 vCPUs.", "r²SCAN single point with band energies (12 atoms, 270 k-points, bands at 24 k-points): 24 s on 4 vCPUs (Intel Xeon).", "Together these used 23 vCPU-minutes."]}}